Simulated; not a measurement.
{"fragment": "TiF4", "formula": "TiF4", "face": "TiN(100)", "about": "Part of a network of reactions for the thermal atomic layer deposition of TiN on itself. The slab was cut from the crystal at rev-vdW-DF2's lattice (a = 4.230 Å), and is 6.4 Å thick, with its lowest 50% of atoms held and N and Ti outermost. In rev-vdW-DF2 it had the lowest surface energy of 6 endings with the film's own formula, of 6 low-index faces that aren't polar, each in its smallest cell. In rev-vdW-DF2's tests of this slab with Cl, CO and an adatom, a finer k-mesh than the energies' moved an energy of adsorption by up to 0.03 eV (1.4%), a wider cell (where the site was the same) by 0.010 eV (0.5%), and more held layers by 0.12 eV (6.2%), where the percentages are of those energies' mean size. Its low work function can bring the program's warning of density in the vacuum, but 7.5 Å more vacuum moved the energies of NH₃, NH₂ and Br by under 0.001 eV (0.1% of their binding). Vibrations are taken on a rigid slab, so by the reduced mass the stretch of a bond to one of its N, other than H's, can be a quarter or more too low.", "method": "Plane-wave PAW DFT. rev-vdW-DF2 made the structures and vibrations, from starts that learned potentials proposed, and r²SCAN+rVV10, optB88-vdW and RPBE are single points on those structures. optB88-vdW is close kin to rev-vdW-DF2, so their agreement shows little, and RPBE has no dispersion, so it binds large fragments too weakly. A star marks what is adsorbed. Each fragment is alone in its cell on a clean face, where a film that grows is crowded and rough. Energies are electronic, with no zero-point energy unless they say so. The slab is Ti48N48, with its lowest 48 atoms held, in a cell of 1.07 nm² by 22.5 Å, with a dipole correction. Its k-mesh is 2×2 shifted for structures and 3×3 for energies, which are extrapolated from a Gaussian smearing of 0.2 eV. Each energy had a search for lower electronic states. rev-vdW-DF2's also tested for a magnet, and the other methods have spin only where it found one. Free molecules and solids were relaxed in rev-vdW-DF2 too, in cells and meshes of their own, and each method has one cutoff for them and the slab. Atoms count as bonded within 1.22 times the sum of their covalent radii plus 0.1 Å, and hollows of different stacking aren't told apart. Wavenumbers are with the slab held still, so by the reduced mass the stretch of a bond to one of its atoms is too low, by up to about half where that atom is much the lighter.", "search": "The learned potential PET-MAD relaxed 112 starts, which were made by bringing the free molecule down onto the face, and as that could put its centre on the slab, 72 more that were docked. It then tried 96 changes to the lowest. Another learned potential relaxed 144 more starts. DFT relaxed 2 of the proposed structures.", "known_errors": ["Against 9 binding energies of H, O and small molecules on Ru, Rh and Ir, derived from measurements, the mean absolute error was 0.33 eV (29% of the mean size) in rev-vdW-DF2, 0.49 (43%) in r²SCAN+rVV10, 0.33 (29%) in optB88-vdW and 0.29 (25%) in RPBE. In rev-vdW-DF2, all of them were too strong. RPBE's error is mostly that of NH₃ and two alkanes, which it binds too weakly or not at all. In rev-vdW-DF2, 7 differences between them of over 0.2 eV (0.61 on average) were 25% off, and 100% had the right sign. So rev-vdW-DF2 missed our pass mark (0.2 eV and 25%, with differences under 50% off and 85% right in sign). Trends between faces are barely tested. No measured case had a halogen, a precursor or a large ligand, or was on Mo or a compound.", "In all 26 whole reactions that were checked against tabulated enthalpies (of metal halides, carbonyls and RuO₄), all four methods put the way from the gaseous precursor to the film too far uphill, by a mean 1.6 to 1.9 eV a molecule (47% to 57% of the mean size). Their spread doesn't show this error, and how it's shared among the steps is unknown.", "A random 75 early fragments were searched again, about three times as hard and from another seed. In rev-vdW-DF2 that found a state over 0.1 eV lower (3% of a mean formation energy) in 6 of them, by at most 0.8 eV. The larger ones among them had had about 50 to 65 starts on PET-MAD, where later ones have 112."], "adsorption_energy_eV": {"reaction": "TiF4(g) → TiF4*", "rev-vdW-DF2": -3.03, "r²SCAN+rVV10": -3.67, "optB88-vdW": -3.25, "RPBE": -1.63, "range": "2.04 eV, 70% of their mean size (0.64 eV without RPBE)", "signs": "agree"}, "formation_energy_eV": {"reaction": "Ti(solid) + 4 HF(g) → TiF4* + 2 H2(g)", "rev-vdW-DF2": -8.73, "r²SCAN+rVV10": -9.61, "optB88-vdW": -9.23, "RPBE": -7.32, "range": "2.29 eV, 26% of their mean size (0.88 eV without RPBE)", "signs": "agree"}, "desorption": {"about": "Whole, by detailed balance with an ideal gas, assuming that every collision sticks with no barrier, on 15 sites a nm². It may react sooner. The adsorbate's atoms vibrate harmonically on a rigid slab, with imaginary modes and those under 50 cm⁻¹ raised to that, which understates the entropy of what is loosely bound.", "°C": [200, 300, 400], "rev-vdW-DF2_zero_point_change_on_adsorbing_eV": 0.02, "free_energy_of_adsorption_at_10_Pa_eV": {"rev-vdW-DF2": [-1.65, -1.38, -1.1], "r²SCAN+rVV10": [-2.29, -2.02, -1.74], "optB88-vdW": [-1.87, -1.59, -1.32], "RPBE": [-0.26, 0.02, 0.29]}, "log10_rate_constant_per_s": {"rev-vdW-DF2": [-13.8, -8.3, -4.5], "r²SCAN+rVV10": [-20.6, -13.9, -9.3], "optB88-vdW": [-16.1, -10.2, -6.1], "RPBE": [1.1, 4.0, 6.0], "range": [21.7, 17.9, 15.3], "range_without_RPBE": [6.8, 5.6, 4.8]}}, "in_rev-vdW-DF2": {"bonded": "Ti to 1 N and 4 Ti; F to 1 Ti (×4)", "bonds_to_the_slab_Å": {"Ti1–N(s)": [1.88], "Ti1–Ti(s)": [2.93, 2.93, 2.93, 2.93], "F2–Ti(s)": [2.13], "F3–Ti(s)": [2.13], "F4–Ti(s)": [2.13], "F5–Ti(s)": [2.13]}, "own_bonds_Å": {"Ti1–F2": 1.94, "Ti1–F3": 1.94, "Ti1–F4": 1.94, "Ti1–F5": 1.94}, "bader_charge_e": -0.9, "bader_charges_e": {"Ti1": 2.02, "F2": -0.73, "F3": -0.73, "F4": -0.73, "F5": -0.73}, "work_function_eV": {"clean": 3.17, "with_it": 3.87}, "d_band_centre_of_the_bonded_atoms_when_clean_eV": 0.79, "largest_move_of_a_slab_atom_Å": 0.14, "wavenumbers_cm-1": "122 122 140 202 203 243 244 258 258 267 366 426 487 516 517", "structure_Å": "Ti1 0.00 0.00 1.88; F2 0.38 -1.90 2.07; F3 1.90 0.38 2.07; F4 -1.90 -0.38 2.07; F5 -0.38 1.90 2.07; Ti(s) -0.43 2.16 -0.05; Ti(s) -2.16 -0.43 -0.05; Ti(s) 0.43 -2.16 -0.05; Ti(s) 2.16 0.43 -0.05; N(s) 0.00 0.00 0.00"}, "run_times": ["a search for a fragment's poses with the learned potential PET-MAD (101 atoms): 1,019 s on 16 vCPUs (AMD EPYC).", "relaxations with a learned potential, and not DFT (101 atoms): 17 s on one shared H100.", "rev-vdW-DF2 relaxation of a slab, 3 runs (96 to 101 atoms): 72 to 115 s each on 16 vCPUs (AMD EPYC, Intel Xeon).", "rev-vdW-DF2 single point on a slab, with a search for lower electronic states, 3 runs (96 to 101 atoms): 50 to 1,180 s each on 16 vCPUs (AMD EPYC, Intel Xeon).", "r²SCAN+rVV10 single point on a slab, with a search for lower electronic states, 2 runs (96 to 101 atoms): 131 to 344 s each on 16 vCPUs (AMD EPYC, Intel Xeon).", "optB88-vdW single point on a slab, with a search for lower electronic states, 2 runs (96 to 101 atoms): 51 to 105 s each on 16 vCPUs (AMD EPYC, Intel Xeon).", "RPBE single point on a slab, with a search for lower electronic states, 2 runs (96 to 101 atoms): 47 to 153 s each on 16 vCPUs (Intel Xeon).", "rev-vdW-DF2 force constants of an adsorbate by finite differences in the DFT code (101 atoms): 776 s on 16 vCPUs (Intel Xeon)."]}